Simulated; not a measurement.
{"series": "cyclo[C(C(C)(CH3))CHCHC(CH2)CHCH]*, on the clean faces of conductors", "what_changes": "the face", "about": "These values are gathered from the members' own records, and the series may have further members that aren't given here. A pair of members is compared in the methods that have both. The methods disagree on it if two put it in opposite orders, each by more than any stated margin, and it's otherwise too close to tell if one is within that margin. Signs are counted likewise. A percentage is null where the mean size is within the margin. Agreement between methods doesn't show that they're right.", "quantities": [{"quantity": "the energy of 10 CH4(g) → cyclo[C(C(C)(CH3))CHCHC(CH2)CHCH]* + 15.5 H2(g), in eV", "methods_and_checks": ["Plane-wave PAW DFT. rev-vdW-DF2 made the structures and vibrations, from starts that learned potentials proposed, and r²SCAN+rVV10, optB88-vdW and RPBE are single points on those structures. optB88-vdW is close kin to rev-vdW-DF2, so their agreement shows little, and RPBE has no dispersion, so it binds large fragments too weakly. A star marks what is adsorbed. Each fragment is alone in its cell on a clean face, where a film that grows is crowded and rough. Energies are electronic, with no zero-point energy unless they say so. Against 9 binding energies of H, O and small molecules on Ru, Rh and Ir, derived from measurements, the mean absolute error was 0.33 eV (29% of the mean size) in rev-vdW-DF2, 0.49 (43%) in r²SCAN+rVV10, 0.33 (29%) in optB88-vdW and 0.29 (25%) in RPBE. In rev-vdW-DF2, all of them were too strong. RPBE's error is mostly that of NH₃ and two alkanes, which it binds too weakly or not at all. In rev-vdW-DF2, 7 differences between them of over 0.2 eV (0.61 on average) were 25% off, and 100% had the right sign. So rev-vdW-DF2 missed our pass mark (0.2 eV and 25%, with differences under 50% off and 85% right in sign). Trends between faces are barely tested. No measured case had a halogen, a precursor or a large ligand, or was on Mo or a compound."], "members": [{"member": "Ru(0001)", "rev-vdW-DF2": 7.07, "r²SCAN+rVV10": 8.03, "optB88-vdW": 7.32, "RPBE": 10.99}, {"member": "Ru(10-11)", "rev-vdW-DF2": 6.69, "r²SCAN+rVV10": 7.65, "optB88-vdW": 6.96, "RPBE": 10.57}], "agreement": {"margin": 0.05, "all methods but RPBE": {"on_each_member's_sign": {"agree": 2, "disagree": 0}, "on_each_pair's_order": {"agree": 1, "disagree": 0}}, "all methods": {"on_each_member's_sign": {"agree": 2, "disagree": 0}, "on_each_pair's_order": {"agree": 1, "disagree": 0}}, "r²SCAN+rVV10 against rev-vdW-DF2": {"on_each_member's_sign": {"agree": 2, "disagree": 0}, "on_each_pair's_order": {"agree": 1, "disagree": 0}, "mean_difference": 0.96, "mean_absolute_difference_as_percent_of_the_mean_size": 14.0, "mean_absolute_difference_in_changes_between_members_as_percent_of_their_mean_size": 0.0}, "optB88-vdW against rev-vdW-DF2": {"on_each_member's_sign": {"agree": 2, "disagree": 0}, "on_each_pair's_order": {"agree": 1, "disagree": 0}, "mean_difference": 0.26, "mean_absolute_difference_as_percent_of_the_mean_size": 3.8, "mean_absolute_difference_in_changes_between_members_as_percent_of_their_mean_size": 5.3}, "RPBE against rev-vdW-DF2": {"on_each_member's_sign": {"agree": 2, "disagree": 0}, "on_each_pair's_order": {"agree": 1, "disagree": 0}, "mean_difference": 3.9, "mean_absolute_difference_as_percent_of_the_mean_size": 56.7, "mean_absolute_difference_in_changes_between_members_as_percent_of_their_mean_size": 10.5}}}]}